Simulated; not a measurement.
{"formula": "Ba2CoTiO6", "space_group": "C2/m", "property": "effective masses", "method": {"name": "r²SCAN+U without spin–orbit coupling or phonons, as the bare bands' conductivity masses, averaged over each edge's carriers at 300 K", "program": "The DFT code and BoltzTraP2 26.3.1"}, "notes": ["A carrier's mass is the harmonic mean over directions.", "The distance to the next band is the least at one k-point, among the states within 0.1 eV of the edge.", "The masses are averaged over magnetic domains.", "The moments are held in their order, which a real crystal may have lost at 300 K. Another order, even of nearly the same energy, can halve or double a heavy mass.", "Values are capped at 50 mₑ. A heavier mass is only rough, and the interpolation's noise can make it far too light.", "These masses can depend strongly on the U, and with the same U two codes differed by a quarter in one of our tests. Real carriers in such a crystal may hop as small polarons, which are left out.", "The remaining notes are on the crystal's structure and ground state.", "In our tests on oxides, the gap in r²SCAN with a U missed measured ones by 0.5 eV on average, and was about as often too wide as too narrow.", "r²SCAN+U can choose the wrong magnetic order, or give one to a crystal that really has none.", "With a U, an order of the d orbitals can distort a crystal far more than it really does."], "caution": "Some of these results are doubtful; see the notes after them.", "values": {"electron_mass_mₑ": 39, "electron_masses_by_direction_mₑ": {"along b": 20, "at 5° from the normal to the bc plane": 46, "at 5° from c": "over 50"}, "electron_density_of_states_mass_mₑ": 12, "effective_density_of_conduction_states_at_300_K_per_cm3": 9.8e+20, "distance_to_the_next_conduction_band_of_its_spin_eV": 0.11, "hole_mass_mₑ": 4.8, "hole_masses_by_direction_mₑ": {"along b": 3.8, "at 4° from a": 4.6, "at 4° from the normal to the ab plane": 7.1}, "hole_density_of_states_mass_mₑ": 3.9, "effective_density_of_valence_states_at_300_K_per_cm3": 2e+20, "distance_to_the_next_valence_band_of_its_spin_eV": 0.01}, "structure": {"cell": {"a": 9.868, "b": 5.779, "c": 9.997, "beta": 110.73}, "sites": [["Ba", "4i", 0.1274, 0, 0.388], ["Ba", "4i", 0.2883, 0, 0.8565], ["Co", "2a", 0, 0, 0], ["Co", "2d", 0, 0.5, 0.5], ["Ti", "4i", 0.4051, 0, 0.2187], ["O", "4i", 0.1973, 0, 0.1265], ["O", "4i", 0.3956, 0, 0.6243], ["O", "8j", 0.0517, 0.2566, 0.8782], ["O", "8j", 0.1168, 0.2795, 0.6207]], "relaxed_in": "r²SCAN+U (U = 2.3 eV on Co and 1.4 eV on Ti)", "starting_structure": "a calculated one from the Alexandria database"}, "ground_state": {"method": "r²SCAN+U", "program": "dft", "energy_above_hull_meV_per_atom": 38, "magnetic_order": "antiferromagnetic", "kind_of_order_is_decided_in_this_method": false}, "notes_on_the_results": {"notes": ["Electrons: 20.5 mₑ along b, 45.7 at 5° from the normal to the bc plane and 150 at 5° from c, with a harmonic mean of 38.8. Their density-of-states mass, with all bands and valleys, is 11.5 mₑ. At the edge's own wavevector, the next band of its spin lies 0.26 eV higher. Among the states within 0.1 eV of the edge, that vertical distance falls to about 0.11 eV.", "The gap of these bands, 0.86 eV, is well under HSE06's, 2.03, but HSE06 can overstate the gaps of such compounds, so either may be the nearer.", "The magnetic cell is twice as large as the crystal's primitive cell. That folds the bands, so the next band can be the same one, brought from another wavevector.", "The remaining notes are on the crystal's structure and ground state.", "The crystal's relaxation began in space group R-3m with 20 atoms in the primitive cell, and didn't keep that symmetry."], "on_the_method": {"known_error": "We have no test on magnets or on bands as narrow as its electrons' and holes', whose masses depend strongly on the functional and the U, and whose real carriers often hop as small polarons."}}, "run_times": {"this_property": ["r²SCAN+U single point with band energies, 7 runs (40 atoms, 80 k-points, spin-polarised): from 78 s (bands at 61 k-points) to 6.2 min (bands at 160 k-points) on 16 vCPUs (AMD EPYC), summing to 20 min.", "BoltzTraP2, band interpolation and Boltzmann transport (40 atoms, 24 bands, 328 irreducible k-points): 6 s on 4 vCPUs (AMD EPYC).", "Together these used 5.3 vCPU-hours."]}}